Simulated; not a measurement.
{"formula": "SrMg5In2", "space_group": "Immm", "property": "plasma frequency and Fermi velocity", "method": {"name": "r²SCAN", "program": "The DFT code and BoltzTraP2 26.3.1", "known_error": "In our tests on 28 metals, its plasma frequencies missed the measured ones by 13% in the median and were mostly too high, most of all in the magnets Fe and FeSn, at 1.7 and 2.6 times the measured."}, "notes": ["BoltzTraP2 interpolated the bands from 450 irreducible k-points. The sums over the Fermi surface are at 300 K, without spin–orbit coupling. The plasma frequency is Drude's, unscreened. All electrons are taken to have one mean free path λ, which isn't calculated. Correlations that make electrons heavier are left out."], "structure": {"cell": {"a": 4.559, "b": 8.554, "c": 10.941}, "sites": [["Sr", "2a", 0, 0, 0], ["Mg", "2d", 0.5, 0, 0.5], ["Mg", "8l", 0, 0.1808, 0.3495], ["In", "4j", 0.5, 0, 0.2374]], "relaxed_in": "r²SCAN", "starting_structure": "a calculated one from the Alexandria database"}, "values": {"plasma_frequency_eV": 4.42, "rms_fermi_velocity_1e5_m_per_s": 7.48, "resistivity_times_mean_free_path_1e-16_ohm_m2": 19.8, "lowest_plasma_frequency_eV": 4.29, "highest_plasma_frequency_eV": 4.5, "resistivity_times_mean_free_path_along_best_axis_1e-16_ohm_m2": 19.3, "resistivity_times_mean_free_path_along_worst_axis_1e-16_ohm_m2": 20.7}, "ground_state": {"method": "r²SCAN", "program": "dft", "energy_above_hull_meV_per_atom": 18, "magnetic_order": "none"}, "notes_on_the_results": {"notes": ["The plasma frequency is 4.50 eV along b, 4.47 along a and 4.29 along c, with a root mean square of 4.42. On their own k-mesh, these sums have 0.36 states per eV and atom at the Fermi level.", "The resistivity times λ is 19.3 × 10⁻¹⁶ Ω m² along a, 19.6 along b and 20.7 along c, with a harmonic mean of 19.8."]}, "run_times": {"this_property": ["r²SCAN single point with band energies (8 atoms, 288 k-points, bands at 71 k-points): 15 s on 4 vCPUs (AMD EPYC).", "r²SCAN single point with band energies, 4 runs (8 atoms, 288 k-points): from 10 s (bands at 188 k-points) to 15 s (bands at 320 k-points) on 16 vCPUs (AMD EPYC), summing to 53 s.", "BoltzTraP2, band interpolation and Boltzmann transport, 3 runs (8 atoms, 6 bands): from 9 s (71 irreducible k-points) to 11 s (450 irreducible k-points) on 4 vCPUs (AMD EPYC), summing to 30 s.", "Together these used 17 vCPU-minutes."]}}